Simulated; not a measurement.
{"formula": "Li2Mg2(SO4)3", "space_group": "Pbcn", "property": "point defect", "of": {"defect": "O vacancy", "site": ["O", "8d", 0.1819, 0.1671, 0.7432]}, "method": {"name": "HSE06 supercell at one k-point, with the atoms held where r²SCAN left them after a search in PBEsol, and corrected for its size", "program": "VASP 6.6.1, with our DFT code for the band gap and the permittivities, and pydefect 0.10.1 for the correction", "known_error": "Seven anion vacancies' levels were 0.5 eV from measured ones on average."}, "notes": ["Only the nearest neighbours are listed, so longer bonds may be left out.", "The remaining notes are on the crystal's structure and ground state.", "The gap in r²SCAN is typically 20 to 30% too narrow, by our tests."], "caution": "Some of these results are doubtful; see the notes after them.", "structure": {"cell": {"a": 12.143, "b": 8.56, "c": 8.707}, "sites": [["Li", "8d", 0.1808, 0.2146, 0.2233], ["Mg", "8d", 0.1106, 0.2542, 0.5417], ["S", "4c", 0, 0.4528, 0.25], ["S", "8d", 0.1484, 0.1049, 0.8953], ["O", "8d", 0.0353, 0.1483, 0.9305], ["O", "8d", 0.0629, 0.4535, 0.6412], ["O", "8d", 0.0786, 0.3491, 0.332], ["O", "8d", 0.16, 0.0672, 0.3925], ["O", "8d", 0.1819, 0.1671, 0.7432], ["O", "8d", 0.2226, 0.1697, 0.015]], "relaxed_in": "r²SCAN", "starting_structure": "a measured one from the Crystallography Open Database"}, "values": {"host_band_gap_eV": 7.77, "stable_charges": [2, 1, 0], "further_charges_may_be_stable": true, "transition_levels": [{"charges": "+2/+1", "above_valence_band_eV": 1.58, "below_conduction_band_eV": 6.19}, {"charges": "+1/0", "above_valence_band_eV": 1.6, "below_conduction_band_eV": 6.17}]}, "ground_state": {"method": "r²SCAN", "program": "our DFT code", "energy_above_hull_meV_per_atom": 0, "magnetic_order": "none"}, "notes_on_the_results": {"notes": ["Charges from +2 to 0 were calculated, in a supercell of 76 atoms whose images lie 8.6 Å apart. There, at one mean-value k-point, away from Γ, VASP relaxed eight defect structures with PBEsol, and then, with r²SCAN, the best at each charge that the defect held. A relaxation stops, often at its first step in the second functional, once it is predicted to gain under 4 meV more in the first or 8 meV in the second, and that gain is counted. One that runs out of steps may have up to 50 meV left. The size correction (after Kumagai and Oba) uses a static permittivity of 5.2 to 5.5 by axis. Of two sites it is on the one that is lowest at a charge of +2, by 0.35 eV in PBEsol. Its other charges were started only there, and on another site its levels may differ. Of the six sites that O has, only three were calculated.", "VASP then ran HSE06 on three of the defect's structures and on the perfect cell, with the atoms held. Those are the states that were stable in r²SCAN or might become so, and the hybrid hasn't tested any other charge. The valence-band top is the perfect cell's highest level, moved by r²SCAN's step from its k-point to the true top, and the gap of 7.8 eV is HSE06's by our DFT code.", "As the Fermi level rises through the gap, the defect's charge goes from +2 to +1, then 0. (+2/+1) lies 1.58 eV above the valence-band top and 6.19 eV below the conduction-band bottom. (+1/0) lies 1.60 eV above the valence-band top and 6.17 eV below the conduction-band bottom. No negative state was found to be stable in the gap.", "Counting from the valence-band top, the study from r²SCAN's energies, in the same gap, has (+2/+1) at 1.38 eV; (+1/0) at 1.65 eV.", "At a charge of +2, one S atom nearby moves 1.3 Å away from the site, and then has 4 O at 1.42 to 1.73 Å. At a charge of +1, with one unpaired electron and 96% of the atoms' spin on one S and three O, its nearest S (at first 1.48 Å away) moves about 0.1 Å outwards. At a charge of 0, its nearest S (at first 1.48 Å away) moves about 0.15 Å inwards.", "It didn't settle on every site, so a lower one may have been missed. No run was made at a negative charge, since the search stops where PBEsol shows no level of the defect's own for more electrons, so such a state isn't ruled out.", "The charge +1 is stable by only 0.01 eV, which is within this method's error, so it may not be stable at all. HSE06 often makes so wide a gap too narrow, by a few tenths of an eV or, in the widest, by over 2 eV, so levels may lie further from one edge or both than is given, and one just inside the true gap may be missed."]}, "run_times": {"this_property": ["Our DFT code, r²SCAN single point (76 atoms, 18 k-points): 9 s on 16 vCPUs (AMD EPYC).", "Our DFT code, HSE06 single point (76 atoms, 8 k-points): 5.8 min on 32 vCPUs (Intel Xeon).", "Our DFT code, r²SCAN single point with band energies (76 atoms, 24 k-points, bands at 4 k-points): 12 s on 16 vCPUs (AMD EPYC).", "Our DFT code, r²SCAN DFPT Γ-point phonons, permittivity and Born charges with their ground state (76 atoms, 18 k-points, further k-points of its own for the field's response): 9.7 min on 16 vCPUs (Intel Xeon).", "pydefect, finite-size charge corrections, 10 runs: 2 to 3 s each on 4 vCPUs, summing to 21 s.", "Its runs, timed or not, include those on the perfect crystal, and the semilocal search for the defect's structures."]}}